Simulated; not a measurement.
{"step": "CH3CH* → CH3* + CH*", "face": "NbSi₂(10-12)", "about": "Part of a network of reactions for the thermal atomic layer deposition of NbSi2 on itself. The slab was cut from the crystal at rev-vdW-DF2's lattice (a = 4.810, c = 6.607 Å), and is 7.6 Å thick, with its lowest 52% of atoms held and Si outermost. In rev-vdW-DF2 it had the lowest surface energy, by only 1 to 3%, of 24 endings of 6 low-index faces that aren't polar, each in its smallest cell, at chemical potentials midway between those of the film's equilibria with its two neighbouring solids. In rev-vdW-DF2's tests of this slab with Cl, CO and an adatom, a finer k-mesh than the energies' moved an energy of adsorption by up to 0.006 eV (0.5%), a wider cell (where the site was the same) by 0.01 eV (1.0%), and more held layers by 0.03 eV (2.5%), where the percentages are of those energies' mean size.", "method": "Plane-wave PAW DFT in our DFT code. rev-vdW-DF2 made the structures and vibrations, from starts that learned potentials proposed, and r²SCAN+rVV10, optB88-vdW and RPBE are single points on those structures. optB88-vdW is close kin to rev-vdW-DF2, so their agreement shows little, and RPBE has no dispersion, so it binds large fragments too weakly. A star marks what is adsorbed. Each fragment is alone in its cell on a clean face, where a film that grows is crowded and rough. Energies are electronic, with no zero-point energy unless they say so. The slab is Nb27Si60, with its lowest 45 atoms held, in a cell of 1.53 nm² by 25 Å, with a dipole correction. Its k-mesh is 2×2 shifted for structures and 3×3 shifted for energies, which are extrapolated from a Gaussian smearing of 0.2 eV. Each energy had a search for lower electronic states. rev-vdW-DF2's also tested for a magnet, and the other methods have spin only where it found one. Wavenumbers are with the slab held still, so by the reduced mass the stretch of a bond to one of its atoms is too low, by up to about half where that atom is much the lighter. Reactants and products are each at their lowest found, and apart, from runs that aren't among those timed here. Atoms count as bonded within 1.22 times the sum of their covalent radii plus 0.1 Å, and hollows of different stacking aren't told apart.", "search": "The learned potential PET-MAD began 18 scans and 40 guesses with the bonds half made, and refined the lowest, which it also tried at 24 other places. Another learned potential climbed from 32 copies of the lowest tops. DFT tried 4 of the lowest paths, and a lower one may exist. Moves between sites and conformers are taken to be faster than the step. One calculator jumped between all these structures, which is the likely cause of any warning on its trajectory's energy.", "known_errors": ["Against 15 barriers of small molecules on Ru, Rh, Ir and NiAl, derived from measurements (three are those of functionals that match molecular beams, one of them RPBE), the mean absolute error was 0.41 eV (46% of the mean size) in rev-vdW-DF2, 0.50 (55%) in r²SCAN+rVV10, 0.35 (39%) in optB88-vdW and 0.16 (18%) in RPBE. On average rev-vdW-DF2 put the 7 from the gas 0.56 eV (77%) too low, the 5 splittings on the surface 0.29 eV (31%) too low and the 3 recombinations 0.28 eV (22%) too high. In rev-vdW-DF2, 29 differences between them of over 0.2 eV (0.87 on average) were 58% off, and 86% had the right sign. So rev-vdW-DF2 missed our pass mark (0.2 eV and 25%, with differences under 50% off and 85% right in sign). RPBE met it. Trends between faces are barely tested. No measured case had a halogen, a precursor or a large ligand, or was on Mo or a silicide.", "A random 162 steps were searched again on PET-MAD alone, about three times as hard and from another seed. In rev-vdW-DF2 its top was over 0.1 eV lower (about 14% of a typical barrier) in 24, and that much higher in 11. Only 10 of the lower ones were converged saddles that lead to the products, and those were at most 0.5 eV lower.", "As a test of the program alone, VASP made r²SCAN+rVV10 single points on the same structures for 1099 steps of smaller fragments without spin. Its barriers differed from our DFT code's by a mean 0.004 eV (0.6% of their mean size), and by at most 0.03."], "outcome": "The top is a saddle that was converged on DFT's forces, with a negative curvature along its mode. DFT relaxations from its two sides gave the structures before and after it. Those could stop at 0.05 eV/Å, so either may be a shelf and no true minimum.", "top_above_the_reactants_eV": {"rev-vdW-DF2": 1.77, "r²SCAN+rVV10": 1.96, "optB88-vdW": 1.79, "RPBE": 1.85, "range": "0.19 eV, 10% of their mean size (0.19 eV without RPBE)"}, "reaction_energy_eV": {"rev-vdW-DF2": -0.45, "r²SCAN+rVV10": -0.58, "optB88-vdW": -0.44, "RPBE": -0.38, "range": "0.20 eV, 43% of their mean size (0.14 eV without RPBE)", "signs": "agree"}, "rates": {"about": "By transition-state theory, at kT/h over the highest in free energy of the top and the two sides, with no tunnelling, diffusion or count of equivalent paths. Where two fragments meet, a constant is per site, and is to be multiplied by both coverages. The adsorbate's atoms vibrate harmonically on a rigid slab, with imaginary modes and those under 50 cm⁻¹ raised to that, which understates the entropy of what is loosely bound.", "°C": [200, 300, 400], "forward": {"rev-vdW-DF2_zero_point_change_to_the_top_eV": -0.09, "rev-vdW-DF2_prefactor_over_the_top_at_300_°C_per_s": "5.8e+12", "log10_rate_constant_per_s": {"rev-vdW-DF2": [-5.3, -2.1, 0.2], "r²SCAN+rVV10": [-7.2, -3.7, -1.1], "optB88-vdW": [-5.4, -2.2, 0.1], "RPBE": [-6.1, -2.7, -0.3], "range": [1.9, 1.6, 1.3], "range_without_RPBE": [1.9, 1.6, 1.3]}}, "backward": {"rev-vdW-DF2_zero_point_change_to_the_top_eV": -0.01, "rev-vdW-DF2_prefactor_over_the_top_at_300_°C_per_s": "9.1e+12", "log10_rate_constant_per_s": {"rev-vdW-DF2": [-10.6, -6.5, -3.6], "r²SCAN+rVV10": [-14.0, -9.2, -5.9], "optB88-vdW": [-10.7, -6.6, -3.6], "RPBE": [-10.7, -6.5, -3.6], "range": [3.4, 2.7, 2.3], "range_without_RPBE": [3.4, 2.7, 2.3]}}}, "in_rev-vdW-DF2": {"apart": {"CH3CH*": "C to 1 Nb and 2 Si; H to 1 Nb", "CH3*": "C to 1 Nb and 1 Si; H to 1 Nb", "CH*": "C to 1 Nb and 2 Si"}, "along_the_path": {"before": {"eV_against_the_top_on_the_structures_mesh": -1.23, "parting_C1–C3_Å": 1.53, "bonded": "C to 2 Nb and 1 Si; H to 1 Nb; C to 1 Nb"}, "top": {"eV_against_the_top_on_the_structures_mesh": 0.0, "parting_C1–C3_Å": 2.1, "bonded": "C to 2 Nb and 1 Si; C to 1 Nb"}, "after": {"eV_against_the_top_on_the_structures_mesh": -1.64, "parting_C1–C3_Å": 3.0, "bonded": "C to 2 Nb and 1 Si; C to 1 Nb and 1 Si; H to 1 Nb"}}, "at_the_top": {"bonds_to_the_slab_Å": {"C1–Si(s)": [1.82], "C1–Nb(s)": [2.27, 2.27], "C3–Nb(s)": [2.51]}, "own_bonds_Å": {"C1–H2": 1.09, "C3–H4": 1.09, "C3–H5": 1.1, "C3–H6": 1.09}, "bader_charge_e": -1.38, "bader_charges_e": {"C1": -1.32, "H2": 0.07, "C3": -0.21, "H4": 0.03, "H5": 0.02, "H6": 0.03}, "work_function_eV": {"clean": 4.98, "with_it": 4.63}, "d_band_centre_of_the_bonded_atoms_when_clean_eV": 0.62, "largest_move_of_a_slab_atom_Å": 0.3, "wavenumbers_cm-1": "521i 144 235 278 352 390 533 644 728 771 984 1133 1389 1406 2936 3020 3032 3083", "structure_Å": "C1 0.00 0.00 0.68; H2 -0.46 0.43 1.58; C3 -0.04 -1.75 1.85; H4 0.74 -1.32 2.48; H5 0.11 -2.84 1.79; H6 -1.05 -1.55 2.24; Nb(s) -0.94 1.01 -1.11; Nb(s) 0.40 -1.82 -0.62; Si(s) 1.58 0.73 0.15"}}, "run_times": ["a search for a fragment's poses with the learned potential PET-MAD (93 atoms): 201 s on 16 vCPUs (Intel Xeon).", "a search for a step's saddles with the learned potential PET-MAD (93 atoms): 1,285 s on 16 vCPUs (AMD EPYC).", "rev-vdW-DF2 search for a saddle and its ends in our DFT code, with the learned potential PET-MAD choosing the steps, 2 runs (93 atoms): 380 to 2,400 s each on 16 vCPUs (AMD EPYC, Intel Xeon).", "rev-vdW-DF2 relaxation of a slab in our DFT code (87 atoms): 33 s on 16 vCPUs (AMD EPYC).", "rev-vdW-DF2 single point on a slab in our DFT code, with a search for lower electronic states, 3 runs (87 to 93 atoms): 16 to 213 s each on 16 vCPUs (AMD EPYC).", "r²SCAN+rVV10 single point on a slab in our DFT code, with a search for lower electronic states, 2 runs (87 to 93 atoms): 89 to 131 s each on 16 vCPUs (AMD EPYC).", "optB88-vdW single point on a slab in our DFT code, with a search for lower electronic states, 2 runs (87 to 93 atoms): 45 to 48 s each on 16 vCPUs (AMD EPYC).", "RPBE single point on a slab in our DFT code, with a search for lower electronic states, 2 runs (87 to 93 atoms): 24 to 113 s each on 16 vCPUs (AMD EPYC, Intel Xeon).", "searches for saddles and their ends with a learned potential, and not DFT (93 atoms): 27 s on one shared H100.", "rev-vdW-DF2 force constants of an adsorbate by finite differences in our DFT code (93 atoms): 851 s on 16 vCPUs (AMD EPYC)."]}